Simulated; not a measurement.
{"formula": "K4CaUSi4O14", "space_group": "P-4n2", "property": "effective masses", "method": {"name": "r²SCAN without spin–orbit coupling or phonons, as the bare bands' conductivity masses, averaged over each edge's carriers at 300 K", "program": "The DFT code and BoltzTraP2 26.3.1"}, "notes": ["A carrier's mass is the harmonic mean over directions.", "The distance to the next band is the least at one k-point, among the states within 0.1 eV of the edge.", "A density-of-states mass gives the effective density of states at 300 K, and can lie under the conductivity mass where a band isn't parabolic.", "Values are capped at 50 mₑ. A heavier mass is only rough, and the interpolation's noise can make it far too light.", "In reality an actinide's 5f bands are much changed by spin–orbit coupling and by correlation, which are left out, so the figures for any edge that is made of them are only a rough guide.", "The remaining notes are on the crystal's structure and ground state.", "Where empty 5f levels set the gap, that in r²SCAN can be far narrower than a hybrid functional's, and we haven't tested it against measurement.", "With spin–orbit coupling a gap in r²SCAN is usually too narrow, so it needn't be nearer the real one than the gap without."], "caution": "Some of these results are doubtful; see the notes after them.", "values": {"electron_mass_mₑ": "over 50", "electron_masses_by_direction_mₑ": {"in the ab plane": "over 50", "along c": "over 50"}, "electron_density_of_states_mass_mₑ": 30, "effective_density_of_conduction_states_at_300_K_per_cm3": 4.2e+21, "conduction_bottom_at": "Γ", "distance_to_the_next_conduction_band_eV": 0.0, "hole_mass_mₑ": 18, "hole_masses_by_direction_mₑ": {"in the ab plane": 14, "along c": 48}, "hole_density_of_states_mass_mₑ": 18, "effective_density_of_valence_states_at_300_K_per_cm3": 1.9e+21, "valence_top_at": "A", "distance_to_the_next_valence_band_eV": 0.0}, "structure": {"cell": {"a": 9.398, "c": 8.333}, "sites": [["K", "4f", 0.1559, 0.3441, 0.25], ["K", "4g", 0.2887, 0.7887, 0.25], ["Ca", "2a", 0, 0, 0], ["U", "2b", 0, 0, 0.5], ["Si", "8i", 0.117, 0.6189, 0.5531], ["O", "4e", 0, 0, 0.2786], ["O", "4f", 0.3854, 0.1146, 0.25], ["O", "4h", 0, 0.5, 0.0086], ["O", "8i", 0.0523, 0.77, 0.4932], ["O", "8i", 0.0867, 0.7692, 0.018]], "relaxed_in": "r²SCAN", "starting_structure": "a calculated one from the Materials Project"}, "ground_state": {"method": "r²SCAN", "program": "dft", "energy_above_hull_meV_per_atom": 0, "magnetic_order": "none"}, "notes_on_the_results": {"notes": ["The conduction band comes within 0.02 eV of its bottom at A too.", "Electrons, whose edge lies at Γ: 1800 mₑ in the ab plane and 2200 along c, with a harmonic mean of 1900. Their band comes within 0.02 eV of that edge at A, where the gap counts as direct. Their density-of-states mass, with all bands and valleys, is 30.3 mₑ. At the edge's own wavevector, the next band lies 0.01 eV higher. Among the states within 0.1 eV of the edge, that vertical distance falls to zero.", "With spin–orbit coupling the valence top is at Γ, so the holes' masses may differ from these.", "A check of the slopes at some points suggests that the interpolation makes the holes about 7% too light.", "The remaining notes are on the crystal's structure and ground state.", "The ground state's band edges weren't searched for again with spin–orbit coupling, so its gap with that may be too wide."], "on_the_method": {"known_error": "We have no test on bands as narrow as its electrons' and holes', whose masses depend strongly on the functional, and whose real carriers often hop as small polarons."}}, "run_times": {"this_property": ["r²SCAN single point with band energies, 6 runs (48 atoms, 3×3×3 k-mesh): from 13 s (bands at 1 k-point) to 4.3 min (bands at 320 k-points) on 16 vCPUs (AMD EPYC), summing to 11 min.", "BoltzTraP2, band interpolation and Boltzmann transport (48 atoms, 16 bands, 160 irreducible k-points): 6 s on 4 vCPUs (Intel Xeon).", "Together these used 2.9 vCPU-hours."]}}